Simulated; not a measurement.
{"formula": "TiVRhIn", "space_group": "F-43m", "property": "relaxed structure and formation energy", "method": {"name": "r²SCAN", "program": "dft", "known_error": "On alloys and other crystals with few anions or none in our tests, it missed measured formation enthalpies by 0.05 eV per atom and volumes by 1.5% on average. Its competing phases and elements may have used any of our builds. Put on one zero, their energies agreed within 0.13 meV per atom in nine of ten, but about one magnetic run in fifty ended in another state."}, "notes": ["A learned potential took the relaxation's first steps, and DFT finished it. No distortion of lower symmetry was looked for, except any that an order of spins or orbitals brings, so the crystal may be unstable against one.", "The hull is built from a list of measured and predicted phases of these elements, in the same method. Most of those were relaxed by a learned potential and then loosely by DFT, which in a few left the potential's cell as it was.", "In our tests the cohesive energies of 22 transition metals missed by 0.4 eV per atom on average, and a compound carries its elements' errors in proportion.", "Our list of phases has no other structure of this formula, so none was compared.", "r²SCAN can choose the wrong magnetic order, or give one to a crystal that really has none."], "caution": "Some of these results are doubtful; see the notes after them.", "values": {"formation_energy_eV_per_atom": -0.521, "energy_above_hull_meV_per_atom": 0, "cohesive_energy_eV_per_atom": 4.82, "band_gap_eV": 0.08, "gap_is_direct": false, "least_direct_gap_eV": 0.35, "density_g_per_cm3": 8.2, "volume_Å3_per_atom": 16.02, "magnetic_order": "ferromagnetic", "kind_of_order_is_decided_in_this_method": true, "net_moment_μB_per_formula_unit": 3.0, "dimensions_of_bonding": 3, "is_polar": false, "nearest_neighbours_Å": {"Ti–Rh": 2.75, "Ti–V": 2.75, "V–In": 2.75}, "neighbours": {"Ti": "4 V at 2.75 Å, 4 Rh at 2.75 Å and 6 In at 3.18 Å", "V": "4 In at 2.75 Å, 4 Ti at 2.75 Å and 6 Rh at 3.18 Å", "Rh": "4 Ti at 2.75 Å, 4 In at 2.75 Å and 6 V at 3.18 Å", "In": "4 V at 2.75 Å, 4 Rh at 2.75 Å and 6 Ti at 3.18 Å"}, "lowest_mixture_of_other_formulas": [{"formula": "Ti3Rh2In3", "space_group": "P-62m", "share_of_atoms": 0.514, "formation_energy_eV_per_atom": -0.554, "structure_is_from": "the Materials Project"}, {"formula": "V7Rh", "space_group": "I4/mmm", "share_of_atoms": 0.286, "formation_energy_eV_per_atom": -0.214, "structure_is_from": "Alexandria"}, {"formula": "Ti2Rh3In2", "space_group": "R-3m", "share_of_atoms": 0.2, "formation_energy_eV_per_atom": -0.731, "structure_is_from": "Alexandria"}], "energy_above_that_mixture_meV_per_atom": -28}, "structure": {"cell": {"a": 6.352}, "sites": [["Ti", "4a", 0, 0, 0], ["V", "4c", 0.25, 0.25, 0.25], ["Rh", "4d", 0.75, 0.75, 0.75], ["In", "4b", 0.5, 0.5, 0.5]], "relaxed_in": "r²SCAN", "before_relaxation": {"source": "a calculated one from the Alexandria database", "space_group": "F-43m", "cell": {"a": 6.384}, "sites": [["Ti", "4a", 0, 0, 0], ["V", "4c", 0.25, 0.25, 0.25], ["Rh", "4d", 0.75, 0.75, 0.75], ["In", "4b", 0.5, 0.5, 0.5]]}}, "notes_on_the_results": {"notes": ["The formation energy is relative to ω-Ti (lower in r²SCAN than its usual form), bcc V, fcc Rh and tetragonal In.", "The band gap is indirect, from Γ to X. Both edges of the gap belong to the majority spin. The least direct gap within one spin lies at Γ.", "Calculated moments can open a gap as narrow as this crystal's in one that is really a metal, as r²SCAN's do in TaSe₂, though a real gap may also be wider."]}, "run_times": {"relaxation_and_ground_state": ["The learned potential PET-OMat, first guess at the structure, which DFT may not use (4 atoms): 8 s on 4 vCPUs (Intel Xeon).", "r²SCAN single point, 9 runs: from 6 s (4 atoms, 5×5×5 k-mesh, spin-polarised) to 24 s (8 atoms, 432 k-points, spin-polarised, light settings) on 4 vCPUs (AMD EPYC), summing to 1.8 min.", "r²SCAN single point, 3 runs (16 atoms, spin-polarised): from 12 s (216 k-points, light settings) to 20 s (256 k-points, light settings) on 16 vCPUs, summing to 44 s.", "r²SCAN relaxation (4 atoms, 7×7×7 k-mesh, spin-polarised, 4 steps): 7 s on 4 vCPUs (AMD EPYC).", "r²SCAN relaxation, 3 runs (spin-polarised): from 12 s (16 atoms, 100 k-points, 4 steps) to 20 s (4 atoms, 15×15×15 k-mesh, 4 steps) on 16 vCPUs, summing to 47 s.", "r²SCAN single point with band energies, 3 runs (4 atoms, 15×15×15 k-mesh, spin-polarised): from 17 s (bands at 8 k-points) to 24 s (bands at 134 k-points) on 4 vCPUs (AMD EPYC), summing to 63 s.", "Together these used 36 vCPU-minutes."]}}